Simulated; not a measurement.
{"formula": "Nd3Tl", "space_group": "Pm-3m", "property": "orbital make-up of the electronic states", "method": {"name": "r²SCAN, with Löwdin's projections of the states", "program": "our DFT code", "known_error": "In our tests on 61 crystals, our DFT code and VASP agreed within 0.05 eV on a centre and 1 point on a share nine times in ten, but another choice of orbitals often changes a share by 10 to 60% of itself, and typically moves a centre by 0.1 eV, or by 0.3 for an early metal's d and 0.7 for a metal's p."}, "notes": ["Our DFT code projects the states on free atoms' orbitals, made orthogonal by Löwdin's method, and our own script averages over energy, so counts and shares are approximate.", "A shell's centre is the mean energy of the middle 80% of its filled states, over all its element's atoms, and its marks are the means around their 10% and 90% points. Its count includes its share of the bonds, so a formally empty shell has one too.", "Energies are from the Fermi level, and states are counted down to −17 eV. A shell may have gaps between its marks, so its centre is a mean and needn't be a level. Weight in a distant band can pull a mark far out, and the centre too.", "Densities of states are of both spins, and are converged to about 5%, except beside narrow peaks and in dips. Those at the Fermi level are averaged over about 0.1 eV, so beside a steep edge they take in its tail.", "The rest of the states lies in shells that aren't named, such as most elements' outer s, or in no orbital, as between the atoms. Most metals' empty p shells aren't projected on, so their neighbours' counts and shares take in part of that weight.", "The d shell of Nd is wide enough to take in part of the neighbours' states, so its weight in the filled states and at the Fermi level can be too high.", "These states are calculated without spin–orbit coupling, which would split Tl 6p.", "The remaining notes are on the crystal's structure and ground state.", "Nd is calculated as trivalent, with its 4f electrons held in the core, so their moment and levels are left out. Its PAW file is pslibrary's, regenerated with an added f projector that was set by agreement with VASP.", "The ground state's values with spin–orbit coupling are our DFT code's without it, plus the changes that VASP finds in r²SCAN, since our DFT code can't add it with our PAW files that hold 4f electrons in the core."], "caution": "The crystal's structure or ground state is in some doubt; see the notes after the results.", "values": {"filled_shells": {"Nd 5d": {"electrons_per_atom": 2.2, "centre_eV": -1.1, "lower_mark_eV": -3.4, "upper_mark_eV": -0.2}, "Tl 6s": {"electrons_per_atom": 1.3, "centre_eV": -6.56, "lower_mark_eV": -6.9, "upper_mark_eV": -6.0}, "Tl 6p": {"electrons_per_atom": 2.4, "centre_eV": -1.36, "lower_mark_eV": -2.5, "upper_mark_eV": -0.4}}, "states_at_the_fermi_level_per_eV_per_atom": 0.92, "mean_states_per_eV_per_atom_in_ranges_from_the_fermi_level": {"−1.5 to 0 eV": 1.1, "−0.3 to 0 eV": 0.96, "0 to 0.3 eV": 0.99, "0 to 1.5 eV": 1.11}, "shares_at_the_fermi_level_percent": {"Nd 5d": 85, "Tl 6p": 9, "the rest": 6}, "states_at_the_fermi_level_per_eV_per_atom_of_its_element": {"Nd 5d": 1.04, "Tl 6s": 0.005, "Tl 6p": 0.31}}, "structure": {"cell": {"a": 4.988}, "sites": [["Nd", "3c", 0, 0.5, 0.5], ["Tl", "1a", 0, 0, 0]], "relaxed_in": "r²SCAN", "starting_structure": "a measured one from the Crystallography Open Database"}, "ground_state": {"method": "r²SCAN", "program": "our DFT code", "energy_above_hull_meV_per_atom": 11, "magnetic_order_without_4f_moments": "ferromagnetic", "kind_of_order_is_decided_in_this_method": false}, "notes_on_the_results": {"notes": ["Within 1.5 eV of the Fermi level the density of states, per eV and atom and averaged over about 0.1 eV, is highest (1.43) at −1.05 eV. Within 1.5 eV of the Fermi level it is lowest (0.75) at +0.65 eV.", "The remaining notes are on the crystal's structure and ground state.", "Only estimates put some other structures of this formula higher, so one may still be lower. They rest partly on a stored DFT result in VASP's r²SCAN, shifted by a fit to the scale of our DFT code's r²SCAN, and partly on a structure that a learned potential relaxed, and DFT didn't.", "The magnetic order is undecided, since the lowest states are too close to rank with confidence. DFT often gives a metal weak moments, outside its 4f shells, that the real one lacks, so this one's may not be real."]}, "run_times": {"this_property": ["Our DFT code, r²SCAN single point with density of states, 3 runs (4 atoms, 13×13×13 k-mesh for the density of states, spin-polarised): from 26 s (7×7×7 k-mesh) to 50 s (11×11×11 k-mesh) on 4 vCPUs (AMD EPYC), summing to 1.8 min."]}}